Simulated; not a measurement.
{"series": "OH on the dangling bonds in a stack of SiO₂ on Si(001) (model 2)", "what_changes": "the site", "about": "These values are gathered from the members' own records, and the series may have further members that aren't given here. A pair of members is compared in the methods that have both. The methods disagree on it if two put it in opposite orders, each by more than any stated margin, and it's otherwise too close to tell if one is within that margin. Signs are counted likewise. A percentage is null where the mean size is within the margin. Agreement between methods doesn't show that they're right.", "quantities": [{"quantity": "the binding energy against the free atoms or radicals, in eV, with the Fermi level at mid-gap in Si", "methods_and_checks": ["Plane-wave PAW DFT, with waves that fade out about a cutoff of 510 eV and end at 561, the one k-point (¼, ¼, ¼) and 0.01 eV of Gaussian smearing. The meta-GGA r²SCAN and the screened hybrid HSE06 each relaxed all the atoms, at a fixed lattice. The learned potential PET-MAD proposed the forms. Each defect is in its lowest held charge, and a group such as OH is whole unless a note says otherwise. A layer's band edges are calculated apart, in the same functional on a k-mesh, and lined up by the potential at its inner atoms. They are the bulk material's, and lack a thin layer's confinement, though a monolayer's are those of the lone sheet. A crystal's have r²SCAN's shift from spin–orbit coupling, which nothing else has, and a glass's lie in the tails of its bands. Against 10 measured activation energies of H₂'s reaction with dangling bonds and of the H's loss, with zero-point terms, HSE06 was 0.35 eV off on average (16% of their size). That missed our marks, but beat predicting no change between like cases. The others' mean misses were: HISS 0.36 eV (17%), r²SCAN 0.39 eV (18%). At the Si and Ge of a channel, its barriers counted from H₂ in the gas were on average 0.33 eV too low (21%), and its energies to free an H atom 0.48 eV too high (18%). Some of the measured barriers count from H₂ dissolved in the oxide, which could move that first error by 0.1 eV (6%) either way. Those are all in Si, SiGe, SiC or SiO₂, and no other material's, passivant's or step's energy was checked. r²SCAN's anharmonic X–H stretches were on average 2.6% from 12 measured ones, some of them on free surfaces. That failed our check, as it did no better between like cases than predicting no change. Against 10 measured levels of dangling bonds at Si and SiC under SiO₂, HSE06 was 0.58 eV off on average (28% of the gap). That failed our check, as it did no better between like cases than predicting no change. On Si its +1/0 levels were on average 0.31 eV too low (28%), and its 0/−1 levels 0.13 eV too high (12%). On SiC those of a C adatom over a second-layer C, which may not be the measured centre, were 2.01 eV too high (62%). Against 46 measured levels of main-group defects in bulk crystals, placed in the middle of such stacks' channels, HSE06 gave a value for 43, and was 0.13 eV off on average (7% of the gap). That missed our marks, but beat predicting no change between like cases. Against 24 measured levels of transition metals placed likewise, HSE06 was 0.18 eV off on average (13% of the gap). That passed our check. Against 9 measured levels in insulators, which are less surely assigned, HSE06 gave a value for 7, and was 0.54 eV off on average (8% of the insulator's calculated gap), mostly too low. That missed our marks, but beat predicting no change between like cases. Against 36 measured valence offsets at insulators, HSE06 was 0.73 eV off on average (36% of their size), mostly too low. That missed our marks, but beat predicting no change between like cases. HSE06's isotropic hyperfine couplings were a median of 22% from 9 measured ones. That missed our marks, but beat predicting no change between like cases. For SiO₂ on Si(001) (model 2), the HSE06 barrier for holes from Si into amorphous SiO₂, as a mean over its interfaces, is 0.73 eV (16%) under the median of 4 laboratories' measurements. For SiO₂ on Si(001) (model 2), the HSE06 barrier for electrons from the valence edge of Si into amorphous SiO₂, as a mean over its interfaces, is 0.51 eV (12%) under the median of 2 laboratories' measurements. "], "members": [{"member": "a dangling bond on O, backed by one Si, at H143, 3.8 Å into the amorphous SiO₂ from interface 2, Si(001) under SiO₂", "note": "At mid-gap HSE06 has the charge −1 when bare, and 0 with the passivant. The stack was built round an H atom at this site, so a larger passivant may have less room than one that was there as the insulator grew. Bare: In charge −1 the atoms ended in different forms in HSE06 and r²SCAN, so part of their difference is one of structure.", "HSE06": 1.06, "HISS": 1.11, "r²SCAN": 1.08}, {"member": "a dangling bond on Si, backed by three O, at H141, 2.6 Å into the amorphous SiO₂ from interface 1, Si(001) under SiO₂", "note": "The stack was built round an H atom at this site, so a larger passivant may have less room than one that was there as the insulator grew.", "HSE06": 5.9, "HISS": 6.04, "r²SCAN": 6.0}, {"member": "a dangling bond on Si, backed by two O and one Si, at H134, 0.9 Å into the amorphous SiO₂ from interface 1, Si(001) under SiO₂", "note": "At mid-gap HSE06 has the charge +1 when bare, and 0 with the passivant. The stack was built round an H atom at this site, so a larger passivant may have less room than one that was there as the insulator grew. Bare: In HSE06's charge +1 every held start rebonded, so that the defect left the site at which it was made, or spread into the glass. A level to a charge that stayed includes that rearrangement, which needn't be undone when the carrier returns. Bare: In r²SCAN charge 0 lies 1.61 eV lower, by its relaxation alone, once the defect has moved to a site nearby, which isn't counted here. Bare: In r²SCAN charge −1 lies 1.92 eV lower, by its relaxation alone, once the defect has moved to a site nearby, which isn't counted here.", "HSE06": 4.18, "HISS": 4.22, "r²SCAN": 4.33}], "agreement": {"margin": 0.05, "all methods": {"on_each_member's_sign": {"agree": 3, "disagree": 0}, "on_each_pair's_order": {"agree": 3, "disagree": 0}}, "HISS against HSE06": {"on_each_member's_sign": {"agree": 3, "disagree": 0}, "on_each_pair's_order": {"agree": 3, "disagree": 0}, "mean_difference": 0.0767, "mean_absolute_difference_as_percent_of_the_mean_size": 2.1, "mean_absolute_difference_in_changes_between_members_as_percent_of_their_mean_size": 2.1}, "r²SCAN against HSE06": {"on_each_member's_sign": {"agree": 3, "disagree": 0}, "on_each_pair's_order": {"agree": 3, "disagree": 0}, "mean_difference": 0.09, "mean_absolute_difference_as_percent_of_the_mean_size": 2.4, "mean_absolute_difference_in_changes_between_members_as_percent_of_their_mean_size": 2.7}}}, {"quantity": "the energy that passivation takes up, in eV, with atoms exchanged with their elements and the Fermi level at mid-gap in Si", "methods_and_checks": ["Plane-wave PAW DFT, with waves that fade out about a cutoff of 510 eV and end at 561, the one k-point (¼, ¼, ¼) and 0.01 eV of Gaussian smearing. The meta-GGA r²SCAN and the screened hybrid HSE06 each relaxed all the atoms, at a fixed lattice. The learned potential PET-MAD proposed the forms. Each defect is in its lowest held charge, and a group such as OH is whole unless a note says otherwise. A layer's band edges are calculated apart, in the same functional on a k-mesh, and lined up by the potential at its inner atoms. They are the bulk material's, and lack a thin layer's confinement, though a monolayer's are those of the lone sheet. A crystal's have r²SCAN's shift from spin–orbit coupling, which nothing else has, and a glass's lie in the tails of its bands. Against 10 measured activation energies of H₂'s reaction with dangling bonds and of the H's loss, with zero-point terms, HSE06 was 0.35 eV off on average (16% of their size). That missed our marks, but beat predicting no change between like cases. The others' mean misses were: HISS 0.36 eV (17%), r²SCAN 0.39 eV (18%). At the Si and Ge of a channel, its barriers counted from H₂ in the gas were on average 0.33 eV too low (21%), and its energies to free an H atom 0.48 eV too high (18%). Some of the measured barriers count from H₂ dissolved in the oxide, which could move that first error by 0.1 eV (6%) either way. Those are all in Si, SiGe, SiC or SiO₂, and no other material's, passivant's or step's energy was checked. r²SCAN's anharmonic X–H stretches were on average 2.6% from 12 measured ones, some of them on free surfaces. That failed our check, as it did no better between like cases than predicting no change. Against 10 measured levels of dangling bonds at Si and SiC under SiO₂, HSE06 was 0.58 eV off on average (28% of the gap). That failed our check, as it did no better between like cases than predicting no change. On Si its +1/0 levels were on average 0.31 eV too low (28%), and its 0/−1 levels 0.13 eV too high (12%). On SiC those of a C adatom over a second-layer C, which may not be the measured centre, were 2.01 eV too high (62%). Against 46 measured levels of main-group defects in bulk crystals, placed in the middle of such stacks' channels, HSE06 gave a value for 43, and was 0.13 eV off on average (7% of the gap). That missed our marks, but beat predicting no change between like cases. Against 24 measured levels of transition metals placed likewise, HSE06 was 0.18 eV off on average (13% of the gap). That passed our check. Against 9 measured levels in insulators, which are less surely assigned, HSE06 gave a value for 7, and was 0.54 eV off on average (8% of the insulator's calculated gap), mostly too low. That missed our marks, but beat predicting no change between like cases. Against 36 measured valence offsets at insulators, HSE06 was 0.73 eV off on average (36% of their size), mostly too low. That missed our marks, but beat predicting no change between like cases. HSE06's isotropic hyperfine couplings were a median of 22% from 9 measured ones. That missed our marks, but beat predicting no change between like cases. For SiO₂ on Si(001) (model 2), the HSE06 barrier for holes from Si into amorphous SiO₂, as a mean over its interfaces, is 0.73 eV (16%) under the median of 4 laboratories' measurements. For SiO₂ on Si(001) (model 2), the HSE06 barrier for electrons from the valence edge of Si into amorphous SiO₂, as a mean over its interfaces, is 0.51 eV (12%) under the median of 2 laboratories' measurements. "], "members": [{"member": "a dangling bond on O, backed by one Si, at H143, 3.8 Å into the amorphous SiO₂ from interface 2, Si(001) under SiO₂", "note": "At mid-gap HSE06 has the charge −1 when bare, and 0 with the passivant. The stack was built round an H atom at this site, so a larger passivant may have less room than one that was there as the insulator grew. Bare: In charge −1 the atoms ended in different forms in HSE06 and r²SCAN, so part of their difference is one of structure.", "HSE06": -0.67, "HISS": -0.88, "r²SCAN": -0.63}, {"member": "a dangling bond on Si, backed by three O, at H141, 2.6 Å into the amorphous SiO₂ from interface 1, Si(001) under SiO₂", "note": "The stack was built round an H atom at this site, so a larger passivant may have less room than one that was there as the insulator grew.", "HSE06": -5.51, "HISS": -5.81, "r²SCAN": -5.55}, {"member": "a dangling bond on Si, backed by two O and one Si, at H134, 0.9 Å into the amorphous SiO₂ from interface 1, Si(001) under SiO₂", "note": "At mid-gap HSE06 has the charge +1 when bare, and 0 with the passivant. The stack was built round an H atom at this site, so a larger passivant may have less room than one that was there as the insulator grew. Bare: In HSE06's charge +1 every held start rebonded, so that the defect left the site at which it was made, or spread into the glass. A level to a charge that stayed includes that rearrangement, which needn't be undone when the carrier returns. Bare: In r²SCAN charge 0 lies 1.61 eV lower, by its relaxation alone, once the defect has moved to a site nearby, which isn't counted here. Bare: In r²SCAN charge −1 lies 1.92 eV lower, by its relaxation alone, once the defect has moved to a site nearby, which isn't counted here.", "HSE06": -3.79, "HISS": -3.99, "r²SCAN": -3.88}], "agreement": {"margin": 0.05, "all methods": {"on_each_member's_sign": {"agree": 3, "disagree": 0}, "on_each_pair's_order": {"agree": 3, "disagree": 0}}, "HISS against HSE06": {"on_each_member's_sign": {"agree": 3, "disagree": 0}, "on_each_pair's_order": {"agree": 3, "disagree": 0}, "mean_difference": -0.237, "mean_absolute_difference_as_percent_of_the_mean_size": 7.1, "mean_absolute_difference_in_changes_between_members_as_percent_of_their_mean_size": 2.1}, "r²SCAN against HSE06": {"on_each_member's_sign": {"agree": 3, "disagree": 0}, "on_each_pair's_order": {"agree": 3, "disagree": 0}, "mean_difference": -0.03, "mean_absolute_difference_as_percent_of_the_mean_size": 1.7, "mean_absolute_difference_in_changes_between_members_as_percent_of_their_mean_size": 2.7}}}]}